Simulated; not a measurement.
{"formula": "K2PuBr5", "space_group": "Pnma", "property": "orbital make-up of the electronic states", "method": {"name": "r²SCAN+U (U = 1 eV on Pu), with Löwdin's projections of the states", "program": "dft", "known_error": "We haven't tested it with a U on an f shell, and without a U another choice of orbitals often changes a share by 10 to 60% of itself, and typically moves a centre by 0.1 eV, or by 0.3 for an early metal's d and 0.7 for a metal's p."}, "notes": ["The DFT code projects the states on free atoms' orbitals, made orthogonal by Löwdin's method, and our own script averages over energy, so counts and shares are approximate.", "A shell's centre is the mean energy of the middle 80% of its filled states, over all its element's atoms, and its marks are the means around their 10% and 90% points. Its count includes its share of the bonds, so a formally empty shell has one too.", "Energies are from the valence-band top, and states are counted down to −12 eV, or −17 for K 3p, Pu 6d and Br 4p. A shell may have gaps between its marks, so its centre is a mean and needn't be a level. Weight in a distant band can pull a mark far out, and the centre too.", "The U lowers the filled states of the shell that it acts on and raises the empty ones, so these figures depend on its size.", "In reality the 5f states of Pu are much changed by spin–orbit coupling and by correlation, which are left out, so their figures are only a rough guide.", "The shares of the highest filled and the lowest empty state are means over any states that are degenerate with them. Those within 0.3 eV can differ, since a flatter band nearby can outweigh that state.", "The rest of the states lies in shells that aren't named, such as most elements' outer s, or in no orbital, as between the atoms. Most metals' empty p shells aren't projected on, so their neighbours' counts and shares take in part of that weight.", "The d shell of Pu is wide enough to take in part of the neighbours' states, so its weight in the filled states can be too high.", "These states are calculated without spin–orbit coupling, which would split Br 4p.", "The remaining notes are on the crystal's structure and ground state.", "With spin–orbit coupling a gap in r²SCAN+U is usually too narrow, so it needn't be nearer the real one than the gap without.", "r²SCAN+U can choose the wrong magnetic order, or give one to a crystal that really has none."], "caution": "The crystal's structure or ground state is in some doubt; see the notes after the results.", "values": {"filled_shells": {"K 3p": {"electrons_per_atom": 6.0, "centre_eV": -12.53, "lower_mark_eV": -12.6, "upper_mark_eV": -12.5}, "Pu 6d": {"electrons_per_atom": 1.9, "centre_eV": null, "lower_mark_eV": null, "upper_mark_eV": -1.6}, "Pu 5f": {"electrons_per_atom": 5.2, "centre_eV": -0.64, "lower_mark_eV": -1.9, "upper_mark_eV": 0.0}, "Br 4p": {"electrons_per_atom": 5.5, "centre_eV": -1.83, "lower_mark_eV": -2.9, "upper_mark_eV": -0.9}}, "shares_within_0.3_eV_of_the_valence_band_top_percent": {"Pu 5f": 86, "Br 4p": 13, "the rest": 1}, "shares_within_0.3_eV_of_the_conduction_band_bottom_percent": {"Pu 5f": 93, "Br 4p": 5, "Pu 6d": 1, "the rest": 1}, "shares_of_the_highest_filled_state_percent": {"Pu 5f": 81, "Br 4p": 18, "the rest": 1}, "shares_of_the_lowest_empty_state_percent": {"Pu 5f": 95, "Br 4p": 2, "Pu 6d": 1, "the rest": 1}, "other_spins_edge_below_the_valence_band_top_eV": 0.71, "other_spins_edge_above_the_conduction_band_bottom_eV": 1.66, "top_and_bottom_have_opposite_spins": false}, "structure": {"cell": {"a": 13.375, "b": 9.222, "c": 8.426}, "sites": [["K", "8d", 0.1707, 0.0053, 0.0578], ["Pu", "4c", 0.0034, 0.25, 0.5716], ["Br", "4c", 0.0071, 0.25, 0.927], ["Br", "4c", 0.1834, 0.25, 0.3759], ["Br", "4c", 0.293, 0.25, 0.8383], ["Br", "8d", 0.0776, 0.5424, 0.6696]], "relaxed_in": "r²SCAN+U (U = 1 eV on Pu)", "starting_structure": "a calculated one from the Alexandria database"}, "ground_state": {"method": "r²SCAN+U", "program": "dft", "energy_above_hull_meV_per_atom": 0, "magnetic_order": "ferromagnetic", "kind_of_order_is_decided_in_this_method": false}, "notes_on_the_results": {"notes": ["Part of Pu 6d lies far down, among the s bands, which pull its lower mark down to −14.1 eV, and can pull its centre too, which comes out at −4.64 eV, so neither is given as a value.", "The highest energy at which K 3p holds most of the states is −12.38 eV, and the next band begins 8.65 eV above that.", "The remaining notes are on the crystal's structure and ground state.", "The ground state's moments on plutonium are the spins alone, without the orbital moments that spin–orbit coupling brings. The real moments on plutonium, and their order, may be quite different, or they may vanish.", "The magnetic order is undecided, since the lowest states are too close to rank with confidence.", "The electrons with a U may settle in several states, and this is the lowest that a search found in this cell.", "The ground state's band edges weren't searched for again with spin–orbit coupling, so its gap with that may be too wide."]}, "run_times": {"this_property": ["r²SCAN+U single point with density of states (32 atoms, 3×3×3 k-mesh, 210-point k-mesh for the density of states, spin-polarised): 6.4 min on 16 vCPUs (Intel Xeon)."]}}